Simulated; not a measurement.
{"material": "amorphous Al₀.₆Y₀.₄O₁.₅ on 4H-SiC", "family": "amorphous insulators on GaN and silicon carbide", "design": {"channel": "4H-SiC", "host": "Al", "guest": "Y", "share": 0.4, "nitrogen": 0}, "what": "one periodic stack of amorphous Al₀.₆Y₀.₄O₁.₅ and 4H-SiC(0001), with two interfaces", "formula": "Al25Y17C120H24O75Si120", "method": "Quenched from the melt with the learned potential PET-MAD, and partly relaxed in r²SCAN with the channel's inner planes held. The barriers use this stack's line-up, HSE06 edges for the channel, and dielectric-dependent PBE0 edges for the vibrating glass. The channel is two mirrored halves, whose backs are capped with hydrogen and face each other across a gap.", "check_against_measurements": {"summary": "Barriers for holes were compared with 18 photoemission values from three groups, mostly of simple oxides on GaN. A change of insulator within one group's values was 0.63 eV off, against 1.03 eV for predicting no change, but among the metal oxides alone it was hardly better than predicting no change. Barriers for electrons failed the same check (1.6 eV off, no better than no change), and oxynitrides, the interface's own dipole and the other properties are unchecked.", "properties": {"barrier for holes": {"bar": "missed, with an error in a change of 0.63 eV, where 0.5 was allowed and predicting no change gives 1.03", "least_change_taken_as_resolved": "0.65 eV"}}, "failed": {"barrier for electrons": "an error in a change of 1.63 eV, against a bar of 0.50 and 1.60 for predicting no change"}}, "known_limit": "Against 12 measured cases on GaN and SiC, ten of this method's conduction edges were within about 0.8 eV, as often high as low. MgO's was about 3 eV too low, and that of an oxide of Al and Ti 1.5 eV too high. So a change in the barrier for electrons between insulators was no better than predicting none.", "caveats": ["By our own rule, a cell is partly crystallised if its cations' strongest Bragg peak is over half a perfect crystal's. Glassy ones have 0.15 to 0.4 of it, and some lie between.", "The hybrid's gaps of these glasses can miss those of real films by about 2 eV either way. Silica's is 9.9 eV against a measured 8.9 (Afanas'ev and Stesmans, 2000), and MgO's barriers on GaN are 2.3 eV for holes and 0.1 for electrons, against a measured 1.2 and 2.8 (Supardan and colleagues, 2019)."], "against_photoemission": "This very pair wasn't compared. In the check's Al₂O₃ on 4H-SiC, the insulator's conduction edge over the channel's valence edge is 0.82 eV below one group's measured value, and the barrier for holes is 0.71 eV above one group's measured value. This design may miss by another amount.", "quench_ps": 13.8, "partly_crystallised": false, "strongest_bragg_peak_of_the_cations": 0.183, "barriers_ev": {"electrons": 0.915, "holes": 2.583}, "r2scan_gap_at_one_k_point_ev": 2.911, "largest_force_left_ev_angstrom": 0.108, "structure_from_learned_potential": {"lattice_angstrom": [[9.228, 5.328, 0.0], [-9.228, 5.328, 0.0], [0.0, 0.0, 45.164]], "sites_fractional": [["Si", 0.0068, 0.512, 0.6075], ["Si", 0.1719, 0.8417, 0.6048], ["Si", 0.0052, 0.0065, 0.6059], ["Si", 0.1707, 0.3399, 0.6084], ["Si", 0.3406, 0.6705, 0.6081], ["Si", 0.3401, 0.1753, 0.606], ["Si", 0.5106, 0.5039, 0.6082], ["Si", 0.6648, 0.8349, 0.6074], ["Si", 0.5005, 0.0003, 0.6058], ["Si", 0.6714, 0.3337, 0.6064], ["Si", 0.8412, 0.675, 0.6067], ["Si", 0.834, 0.1715, 0.6076], ["C", 0.1738, 0.6735, 0.5933], ["C", 0.3381, 0.0069, 0.5921], ["C", 0.1706, 0.1737, 0.593], ["C", 0.3395, 0.5027, 0.5944], ["C", 0.5015, 0.8353, 0.5923], ["C", 0.5069, 0.3381, 0.5929], ["C", 0.6715, 0.6718, 0.5935], ["C", 0.8355, 0.0041, 0.5944], ["C", 0.6687, 0.1673, 0.5925], ["C", 0.8369, 0.5043, 0.5933], ["C", 0.0044, 0.8401, 0.5919], ["C", 0.0025, 0.339, 0.5946], ["Si", 0.168, 0.6676, 0.5512], ["Si", 0.3342, 0.0012, 0.5506], ["Si", 0.1673, 0.1682, 0.5511], ["Si", 0.3345, 0.5003, 0.5518], ["Si", 0.4999, 0.8331, 0.5509], ["Si", 0.5011, 0.3343, 0.551], ["Si", 0.667, 0.6673, 0.5514], ["Si", 0.8334, 0.0006, 0.5515], ["Si", 0.6671, 0.1667, 0.5508], ["Si", 0.8338, 0.5006, 0.5513], ["Si", 0.0003, 0.8343, 0.5505], ["Si", 0.0003, 0.3342, 0.5517], ["C", 0.1667, 0.5, 0.5372], ["C", 0.3333, 0.8333, 0.5372], ["C", 0.1667, 1.0, 0.5372], ["C", 0.3333, 0.3333, 0.5372], ["C", 0.5, 0.6667, 0.5372], ["C", 0.5, 0.1667, 0.5372], ["C", 0.6667, 0.5, 0.5372], ["C", 0.8333, 0.8333, 0.5372], ["C", 0.6667, 1.0, 0.5372], ["C", 0.8333, 0.3333, 0.5372], ["C", 0.0, 0.6667, 0.5372], ["C", 0.0, 0.1667, 0.5372], ["Si", 0.1667, 0.5, 0.4953], ["Si", 0.3333, 0.8333, 0.4953], ["Si", 0.1667, 1.0, 0.4953], ["Si", 0.3333, 0.3333, 0.4953], ["Si", 0.5, 0.6667, 0.4953], ["Si", 0.5, 0.1667, 0.4953], ["Si", 0.6667, 0.5, 0.4953], ["Si", 0.8333, 0.8333, 0.4953], ["Si", 0.6667, 1.0, 0.4953], ["Si", 0.8333, 0.3333, 0.4953], ["Si", 0.0, 0.6667, 0.4953], ["Si", 0.0, 0.1667, 0.4953], ["C", 0.1667, 0.6667, 0.4813], ["C", 0.3333, 0.0, 0.4813], ["C", 0.1667, 0.1667, 0.4813], ["C", 0.3333, 0.5, 0.4813], ["C", 0.5, 0.8333, 0.4813], ["C", 0.5, 0.3333, 0.4813], ["C", 0.6667, 0.6667, 0.4813], ["C", 0.8333, 0.0, 0.4813], ["C", 0.6667, 0.1667, 0.4813], ["C", 0.8333, 0.5, 0.4813], ["C", 0.0, 0.8333, 0.4813], ["C", 0.0, 0.3333, 0.4813], ["Si", 0.1667, 0.6667, 0.4395], ["Si", 0.3333, 0.0, 0.4395], ["Si", 0.1667, 0.1667, 0.4395], ["Si", 0.3333, 0.5, 0.4395], ["Si", 0.5, 0.8333, 0.4395], ["Si", 0.5, 0.3333, 0.4395], ["Si", 0.6667, 0.6667, 0.4395], ["Si", 0.8333, 0.0, 0.4395], ["Si", 0.6667, 0.1667, 0.4395], ["Si", 0.8333, 0.5, 0.4395], ["Si", 0.0, 0.8333, 0.4395], ["Si", 0.0, 0.3333, 0.4395], ["C", 1.0, 0.5, 0.4257], ["C", 0.1667, 0.8333, 0.4257], ["C", 0.0, 0.0, 0.4257], ["C", 0.1667, 0.3333, 0.4257], ["C", 0.3333, 0.6667, 0.4257], ["C", 0.3333, 0.1667, 0.4257], ["C", 0.5, 0.5, 0.4257], ["C", 0.6667, 0.8333, 0.4257], ["C", 0.5, 1.0, 0.4257], ["C", 0.6667, 0.3333, 0.4257], ["C", 0.8333, 0.6667, 0.4257], ["C", 0.8333, 0.1667, 0.4257], ["Si", 1.0, 0.5, 0.3838], ["Si", 0.1667, 0.8333, 0.3838], ["Si", 0.0, 0.0, 0.3838], ["Si", 0.1667, 0.3333, 0.3838], ["Si", 0.3333, 0.6667, 0.3838], ["Si", 0.3333, 0.1667, 0.3838], ["Si", 0.5, 0.5, 0.3838], ["Si", 0.6667, 0.8333, 0.3838], ["Si", 0.5, 1.0, 0.3838], ["Si", 0.6667, 0.3333, 0.3838], ["Si", 0.8333, 0.6667, 0.3838], ["Si", 0.8333, 0.1667, 0.3838], ["C", 0.1667, 0.6667, 0.3698], ["C", 0.3333, 0.0, 0.3698], ["C", 0.1667, 0.1667, 0.3698], ["C", 0.3333, 0.5, 0.3698], ["C", 0.5, 0.8333, 0.3698], ["C", 0.5, 0.3333, 0.3698], ["C", 0.6667, 0.6667, 0.3698], ["C", 0.8333, 0.0, 0.3698], ["C", 0.6667, 0.1667, 0.3698], ["C", 0.8333, 0.5, 0.3698], ["C", 0.0, 0.8333, 0.3698], ["C", 0.0, 0.3333, 0.3698], ["H", 0.1667, 0.6667, 0.3461], ["H", 0.3333, 0.0, 0.3461], ["H", 0.1667, 0.1667, 0.3461], ["H", 0.3333, 0.5, 0.3461], ["H", 0.5, 0.8333, 0.3461], ["H", 0.5, 0.3333, 0.3461], ["H", 0.6667, 0.6667, 0.3461], ["H", 0.8333, 0.0, 0.3461], ["H", 0.6667, 0.1667, 0.3461], ["H", 0.8333, 0.5, 0.3461], ["H", 0.0, 0.8333, 0.3461], ["H", 0.0, 0.3333, 0.3461], ["Si", 0.9932, 0.4971, 0.9994], ["Si", 0.1651, 0.8339, 0.9996], ["Si", 0.9984, 0.0029, 0.0003], ["Si", 0.1598, 0.3307, 0.9977], ["Si", 0.3372, 0.6726, 0.9983], ["Si", 0.3354, 0.17, 0.0002], ["Si", 0.5068, 0.5023, 0.9997], ["Si", 0.6638, 0.8343, 0.999], ["Si", 0.5008, 0.001, 0.9999], ["Si", 0.6626, 0.3276, 0.0028], ["Si", 0.8362, 0.6719, 0.0006], ["Si", 0.8321, 0.1698, 0.0], ["C", 0.1649, 0.6648, 0.0122], ["C", 0.3331, 0.0015, 0.0133], ["C", 0.1674, 0.1687, 0.0135], ["C", 0.3341, 0.5006, 0.0105], ["C", 0.4991, 0.8341, 0.0144], ["C", 0.4993, 0.3344, 0.0148], ["C", 0.6676, 0.6699, 0.0138], ["C", 0.8311, 0.0014, 0.0132], ["C", 0.6662, 0.1647, 0.0152], ["C", 0.8304, 0.5002, 0.014], ["C", 0.0013, 0.8371, 0.0142], ["C", 0.9985, 0.3352, 0.0141], ["Si", 0.1665, 0.6661, 0.0551], ["Si", 0.3331, 0.0002, 0.0554], ["Si", 0.1668, 0.1671, 0.0554], ["Si", 0.3333, 0.5001, 0.0545], ["Si", 0.4998, 0.8333, 0.0557], ["Si", 0.4995, 0.3335, 0.0563], ["Si", 0.6666, 0.6674, 0.0557], ["Si", 0.8326, 0.0002, 0.0554], ["Si", 0.6668, 0.1658, 0.0563], ["Si", 0.8332, 0.5001, 0.0559], ["Si", 0.0005, 0.8344, 0.0558], ["Si", 0.9999, 0.3338, 0.0556], ["C", 0.1667, 0.5, 0.0696], ["C", 0.3333, 0.8333, 0.0696], ["C", 0.1667, 1.0, 0.0696], ["C", 0.3333, 0.3333, 0.0696], ["C", 0.5, 0.6667, 0.0696], ["C", 0.5, 0.1667, 0.0696], ["C", 0.6667, 0.5, 0.0696], ["C", 0.8333, 0.8333, 0.0696], ["C", 0.6667, 1.0, 0.0696], ["C", 0.8333, 0.3333, 0.0696], ["C", 0.0, 0.6667, 0.0696], ["C", 0.0, 0.1667, 0.0696], ["Si", 0.1667, 0.5, 0.1115], ["Si", 0.3333, 0.8333, 0.1115], ["Si", 0.1667, 1.0, 0.1115], ["Si", 0.3333, 0.3333, 0.1115], ["Si", 0.5, 0.6667, 0.1115], ["Si", 0.5, 0.1667, 0.1115], ["Si", 0.6667, 0.5, 0.1115], ["Si", 0.8333, 0.8333, 0.1115], ["Si", 0.6667, 1.0, 0.1115], ["Si", 0.8333, 0.3333, 0.1115], ["Si", 0.0, 0.6667, 0.1115], ["Si", 0.0, 0.1667, 0.1115], ["C", 0.1667, 0.6667, 0.1255], ["C", 0.3333, 0.0, 0.1255], ["C", 0.1667, 0.1667, 0.1255], ["C", 0.3333, 0.5, 0.1255], ["C", 0.5, 0.8333, 0.1255], ["C", 0.5, 0.3333, 0.1255], ["C", 0.6667, 0.6667, 0.1255], ["C", 0.8333, 0.0, 0.1255], ["C", 0.6667, 0.1667, 0.1255], ["C", 0.8333, 0.5, 0.1255], ["C", 0.0, 0.8333, 0.1255], ["C", 0.0, 0.3333, 0.1255], ["Si", 0.1667, 0.6667, 0.1673], ["Si", 0.3333, 0.0, 0.1673], ["Si", 0.1667, 0.1667, 0.1673], ["Si", 0.3333, 0.5, 0.1673], ["Si", 0.5, 0.8333, 0.1673], ["Si", 0.5, 0.3333, 0.1673], ["Si", 0.6667, 0.6667, 0.1673], ["Si", 0.8333, 0.0, 0.1673], ["Si", 0.6667, 0.1667, 0.1673], ["Si", 0.8333, 0.5, 0.1673], ["Si", 0.0, 0.8333, 0.1673], ["Si", 0.0, 0.3333, 0.1673], ["C", 1.0, 0.5, 0.1811], ["C", 0.1667, 0.8333, 0.1811], ["C", 0.0, 0.0, 0.1811], ["C", 0.1667, 0.3333, 0.1811], ["C", 0.3333, 0.6667, 0.1811], ["C", 0.3333, 0.1667, 0.1811], ["C", 0.5, 0.5, 0.1811], ["C", 0.6667, 0.8333, 0.1811], ["C", 0.5, 1.0, 0.1811], ["C", 0.6667, 0.3333, 0.1811], ["C", 0.8333, 0.6667, 0.1811], ["C", 0.8333, 0.1667, 0.1811], ["Si", 1.0, 0.5, 0.223], ["Si", 0.1667, 0.8333, 0.223], ["Si", 0.0, 0.0, 0.223], ["Si", 0.1667, 0.3333, 0.223], ["Si", 0.3333, 0.6667, 0.223], ["Si", 0.3333, 0.1667, 0.223], ["Si", 0.5, 0.5, 0.223], ["Si", 0.6667, 0.8333, 0.223], ["Si", 0.5, 1.0, 0.223], ["Si", 0.6667, 0.3333, 0.223], ["Si", 0.8333, 0.6667, 0.223], ["Si", 0.8333, 0.1667, 0.223], ["C", 0.1667, 0.6667, 0.237], ["C", 0.3333, 0.0, 0.237], ["C", 0.1667, 0.1667, 0.237], ["C", 0.3333, 0.5, 0.237], ["C", 0.5, 0.8333, 0.237], ["C", 0.5, 0.3333, 0.237], ["C", 0.6667, 0.6667, 0.237], ["C", 0.8333, 0.0, 0.237], ["C", 0.6667, 0.1667, 0.237], ["C", 0.8333, 0.5, 0.237], ["C", 0.0, 0.8333, 0.237], ["C", 0.0, 0.3333, 0.237], ["H", 0.1667, 0.6667, 0.2607], ["H", 0.3333, 0.0, 0.2607], ["H", 0.1667, 0.1667, 0.2607], ["H", 0.3333, 0.5, 0.2607], ["H", 0.5, 0.8333, 0.2607], ["H", 0.5, 0.3333, 0.2607], ["H", 0.6667, 0.6667, 0.2607], ["H", 0.8333, 0.0, 0.2607], ["H", 0.6667, 0.1667, 0.2607], ["H", 0.8333, 0.5, 0.2607], ["H", 0.0, 0.8333, 0.2607], ["H", 0.0, 0.3333, 0.2607], ["O", 0.2608, 0.8723, 0.8538], ["Y", 0.1171, 0.7366, 0.6811], ["Y", 0.0444, 0.0952, 0.8667], ["Y", 0.7301, 0.0877, 0.884], ["Al", 0.184, 0.0259, 0.6568], ["O", 0.5032, 0.9965, 0.6424], ["O", 0.3318, 0.8038, 0.6925], ["O", 0.856, 0.2913, 0.9107], ["O", 0.6968, 0.4377, 0.9245], ["O", 0.2528, 0.8525, 0.7496], ["O", 0.1685, 0.3492, 0.6451], ["Al", 0.3932, 0.0101, 0.7667], ["O", 0.2015, 0.4907, 0.9084], ["O", 0.7987, 0.3994, 0.8575], ["Y", 0.3445, 0.6947, 0.7325], ["Al", 0.1978, 0.9438, 0.8243], ["Al", 0.6808, 0.7705, 0.8335], ["O", 0.6402, 0.9855, 0.688], ["O", 0.0249, 0.447, 0.8211], ["Y", 0.0181, 0.4225, 0.8732], ["O", 0.1737, 0.9755, 0.6935], ["O", 0.6458, 0.8263, 0.963], ["O", 0.5303, 0.4985, 0.6445], ["O", 0.3533, 0.1847, 0.9631], ["O", 0.4978, 0.6175, 0.8221], ["Al", 0.6427, 0.1407, 0.6629], ["O", 0.7457, 0.3347, 0.7464], ["O", 0.3523, 0.6995, 0.9615], ["O", 0.1199, 0.1837, 0.9137], ["O", 0.0621, 0.5522, 0.759], ["O", 0.2488, 0.8981, 0.9074], ["Y", 0.6495, 0.4632, 0.8755], ["O", 0.6517, 0.8367, 0.6435], ["Al", 0.526, 0.1689, 0.8305], ["O", 0.0215, 0.8368, 0.8454], ["O", 0.6122, 0.8929, 0.8138], ["O", 0.6472, 0.3014, 0.9667], ["O", 0.7657, 0.8966, 0.864], ["Y", 0.1574, 0.647, 0.9324], ["O", 0.8397, 0.0153, 0.9162], ["Al", 0.9747, 0.1543, 0.9418], ["O", 0.7382, 0.6453, 0.8469], ["Y", 0.7263, 0.1178, 0.7289], ["Al", 0.2622, 0.3638, 0.9038], ["Al", 0.8127, 0.8526, 0.899], ["O", 0.8599, 0.5558, 0.8013], ["O", 0.4175, 0.1531, 0.741], ["O", 0.8381, 0.187, 0.9634], ["Y", 0.8303, 0.9528, 0.6749], ["O", 0.5346, 0.7181, 0.7591], ["O", 0.8437, 0.6834, 0.9648], ["Y", 0.7261, 0.5151, 0.6719], ["Y", 0.165, 0.0072, 0.9354], ["O", 0.3568, 0.6744, 0.6442], ["O", 0.9304, 0.1782, 0.7056], ["Al", 0.704, 0.5997, 0.9406], ["O", 0.0197, 0.0135, 0.6432], ["O", 0.2305, 0.3376, 0.8642], ["O", 0.1877, 0.4774, 0.707], ["O", 0.5027, 0.89, 0.9066], ["Al", 0.0929, 0.8052, 0.879], ["Y", 0.1204, 0.2859, 0.737], ["Al", 0.585, 0.2971, 0.7262], ["Al", 0.479, 0.7284, 0.7955], ["O", 0.1293, 0.3095, 0.9626], ["O", 0.5002, 0.3158, 0.8375], ["O", 0.8471, 0.1026, 0.7721], ["O", 0.605, 0.4644, 0.7159], ["O", 0.1962, 0.3788, 0.7825], ["O", 0.0203, 0.5347, 0.6436], ["Y", 0.0039, 0.3672, 0.6737], ["Al", 0.515, 0.8577, 0.9451], ["O", 0.8567, 0.6846, 0.6425], ["O", 0.3329, 0.1744, 0.6422], ["O", 0.1167, 0.0797, 0.7485], ["O", 0.6736, 0.3165, 0.643], ["O", 0.9984, 0.0167, 0.964], ["O", 0.9169, 0.6769, 0.7445], ["Al", 0.2483, 0.1061, 0.7219], ["O", 0.9259, 0.5127, 0.6987], ["O", 0.9217, 0.1932, 0.8575], ["O", 0.1739, 0.8659, 0.641], ["O", 0.5306, 0.0893, 0.8649], ["Al", 0.1417, 0.5085, 0.7911], ["O", 0.6325, 0.2232, 0.6962], ["Y", 0.3621, 0.4667, 0.6776], ["O", 0.158, 0.8303, 0.9636], ["Al", 0.8059, 0.3436, 0.9431], ["O", 0.3797, 0.0464, 0.8052], ["O", 0.8103, 0.8106, 0.8021], ["O", 0.0407, 0.631, 0.8916], ["Al", 0.0792, 0.7373, 0.7653], ["O", 0.9693, 0.4878, 0.9622], ["Al", 0.839, 0.403, 0.8199], ["Y", 0.6971, 0.678, 0.7374], ["O", 0.2809, 0.2745, 0.7078], ["O", 0.6914, 0.6762, 0.9085], ["O", 0.5077, 0.997, 0.9641], ["Al", 0.6886, 0.0568, 0.7935], ["O", 0.5393, 0.4954, 0.9632], ["O", 0.821, 0.1732, 0.6453], ["O", 0.165, 0.1044, 0.8237], ["O", 0.4234, 0.3529, 0.9107], ["Al", 0.4846, 0.8139, 0.6706], ["Al", 0.5078, 0.3306, 0.9433], ["Al", 0.8833, 0.7087, 0.8204], ["O", 0.5583, 0.0117, 0.764], ["Al", 0.8977, 0.5035, 0.7378], ["O", 0.0814, 0.8483, 0.7934], ["Al", 0.3929, 0.9343, 0.883], ["Y", 0.9943, 0.0162, 0.7884], ["O", 0.6935, 0.2117, 0.8112], ["Y", 0.3375, 0.3691, 0.8233], ["O", 0.4904, 0.6814, 0.6975], ["O", 0.802, 0.7711, 0.6982], ["O", 0.2989, 0.6788, 0.7896], ["O", 0.9986, 0.8897, 0.899]]}, "structure_after_r2scan": {"lattice_angstrom": [[9.228, 5.328, 0.0], [-9.228, 5.328, 0.0], [0.0, 0.0, 45.164]], "sites_fractional": [["Si", 0.0047, 0.5086, 0.6076], ["Si", 0.1696, 0.8381, 0.6048], ["Si", 0.0028, 0.0029, 0.6059], ["Si", 0.1682, 0.3362, 0.6085], ["Si", 0.3389, 0.6669, 0.6079], ["Si", 0.337, 0.171, 0.6063], ["Si", 0.5072, 0.5002, 0.608], ["Si", 0.6623, 0.8313, 0.6075], ["Si", 0.4975, 0.9966, 0.6054], ["Si", 0.6687, 0.3296, 0.6062], ["Si", 0.8387, 0.6711, 0.607], ["Si", 0.831, 0.1675, 0.6076], ["C", 0.172, 0.6705, 0.5934], ["C", 0.3355, 0.0035, 0.592], ["C", 0.1683, 0.1705, 0.593], ["C", 0.3369, 0.4992, 0.5942], ["C", 0.4997, 0.8324, 0.5922], ["C", 0.5041, 0.3343, 0.593], ["C", 0.6694, 0.6686, 0.5936], ["C", 0.8334, 0.0009, 0.5945], ["C", 0.6665, 0.164, 0.5923], ["C", 0.8348, 0.501, 0.5934], ["C", 0.002, 0.8364, 0.592], ["C", 0.0002, 0.3358, 0.5947], ["Si", 0.1679, 0.6673, 0.5513], ["Si", 0.3338, 0.0007, 0.5506], ["Si", 0.167, 0.1677, 0.5512], ["Si", 0.3341, 0.4996, 0.5518], ["Si", 0.4996, 0.8326, 0.5509], ["Si", 0.5006, 0.3335, 0.5511], ["Si", 0.6668, 0.6668, 0.5515], ["Si", 0.833, 0.0, 0.5515], ["Si", 0.6667, 0.1661, 0.5508], ["Si", 0.8334, 0.5, 0.5514], ["Si", 0.9999, 0.8337, 0.5506], ["Si", 0.9998, 0.3336, 0.5518], ["C", 0.1667, 0.5, 0.5372], ["C", 0.3333, 0.8333, 0.5372], ["C", 0.1667, 1.0, 0.5372], ["C", 0.3333, 0.3333, 0.5372], ["C", 0.5, 0.6667, 0.5372], ["C", 0.5, 0.1667, 0.5372], ["C", 0.6667, 0.5, 0.5372], ["C", 0.8333, 0.8333, 0.5372], ["C", 0.6667, 1.0, 0.5372], ["C", 0.8333, 0.3333, 0.5372], ["C", 0.0, 0.6667, 0.5372], ["C", 0.0, 0.1667, 0.5372], ["Si", 0.1667, 0.5, 0.4953], ["Si", 0.3333, 0.8333, 0.4953], ["Si", 0.1667, 1.0, 0.4953], ["Si", 0.3333, 0.3333, 0.4953], ["Si", 0.5, 0.6667, 0.4953], ["Si", 0.5, 0.1667, 0.4953], ["Si", 0.6667, 0.5, 0.4953], ["Si", 0.8333, 0.8333, 0.4953], ["Si", 0.6667, 1.0, 0.4953], ["Si", 0.8333, 0.3333, 0.4953], ["Si", 0.0, 0.6667, 0.4953], ["Si", 0.0, 0.1667, 0.4953], ["C", 0.1667, 0.6667, 0.4813], ["C", 0.3333, 0.0, 0.4813], ["C", 0.1667, 0.1667, 0.4813], ["C", 0.3333, 0.5, 0.4813], ["C", 0.5, 0.8333, 0.4813], ["C", 0.5, 0.3333, 0.4813], ["C", 0.6667, 0.6667, 0.4813], ["C", 0.8333, 0.0, 0.4813], ["C", 0.6667, 0.1667, 0.4813], ["C", 0.8333, 0.5, 0.4813], ["C", 0.0, 0.8333, 0.4813], ["C", 0.0, 0.3333, 0.4813], ["Si", 0.1667, 0.6667, 0.4395], ["Si", 0.3333, 0.0, 0.4395], ["Si", 0.1667, 0.1667, 0.4395], ["Si", 0.3333, 0.5, 0.4395], ["Si", 0.5, 0.8333, 0.4395], ["Si", 0.5, 0.3333, 0.4395], ["Si", 0.6667, 0.6667, 0.4395], ["Si", 0.8333, 0.0, 0.4395], ["Si", 0.6667, 0.1667, 0.4395], ["Si", 0.8333, 0.5, 0.4395], ["Si", 0.0, 0.8333, 0.4395], ["Si", 0.0, 0.3333, 0.4395], ["C", 1.0, 0.5, 0.4257], ["C", 0.1667, 0.8333, 0.4257], ["C", 0.0, 0.0, 0.4257], ["C", 0.1667, 0.3333, 0.4257], ["C", 0.3333, 0.6667, 0.4257], ["C", 0.3333, 0.1667, 0.4257], ["C", 0.5, 0.5, 0.4257], ["C", 0.6667, 0.8333, 0.4257], ["C", 0.5, 1.0, 0.4257], ["C", 0.6667, 0.3333, 0.4257], ["C", 0.8333, 0.6667, 0.4257], ["C", 0.8333, 0.1667, 0.4257], ["Si", 1.0, 0.5, 0.3838], ["Si", 0.1667, 0.8333, 0.3838], ["Si", 0.0, 0.0, 0.3838], ["Si", 0.1667, 0.3333, 0.3838], ["Si", 0.3333, 0.6667, 0.3838], ["Si", 0.3333, 0.1667, 0.3838], ["Si", 0.5, 0.5, 0.3838], ["Si", 0.6667, 0.8333, 0.3838], ["Si", 0.5, 1.0, 0.3838], ["Si", 0.6667, 0.3333, 0.3838], ["Si", 0.8333, 0.6667, 0.3838], ["Si", 0.8333, 0.1667, 0.3838], ["C", 0.1667, 0.6667, 0.3698], ["C", 0.3333, 0.0, 0.3698], ["C", 0.1667, 0.1667, 0.3698], ["C", 0.3333, 0.5, 0.3698], ["C", 0.5, 0.8333, 0.3698], ["C", 0.5, 0.3333, 0.3698], ["C", 0.6667, 0.6667, 0.3698], ["C", 0.8333, 0.0, 0.3698], ["C", 0.6667, 0.1667, 0.3698], ["C", 0.8333, 0.5, 0.3698], ["C", 0.0, 0.8333, 0.3698], ["C", 0.0, 0.3333, 0.3698], ["H", 0.1667, 0.6667, 0.3461], ["H", 0.3333, 0.0, 0.3461], ["H", 0.1667, 0.1667, 0.3461], ["H", 0.3333, 0.5, 0.3461], ["H", 0.5, 0.8333, 0.3461], ["H", 0.5, 0.3333, 0.3461], ["H", 0.6667, 0.6667, 0.3461], ["H", 0.8333, 0.0, 0.3461], ["H", 0.6667, 0.1667, 0.3461], ["H", 0.8333, 0.5, 0.3461], ["H", 0.0, 0.8333, 0.3461], ["H", 0.0, 0.3333, 0.3461], ["Si", 0.9914, 0.4943, 0.9996], ["Si", 0.1631, 0.8313, 0.9997], ["Si", 0.9967, 0.9997, 0.0003], ["Si", 0.1581, 0.3276, 0.9978], ["Si", 0.3349, 0.6693, 0.9985], ["Si", 0.3335, 0.1667, 0.0001], ["Si", 0.5046, 0.4994, 0.9997], ["Si", 0.6619, 0.8314, 0.999], ["Si", 0.4992, 0.9985, 0.9998], ["Si", 0.6613, 0.3255, 0.0028], ["Si", 0.834, 0.6685, 0.0004], ["Si", 0.8309, 0.1667, 0.0004], ["C", 0.1633, 0.6625, 0.0122], ["C", 0.3318, 0.999, 0.0133], ["C", 0.1659, 0.166, 0.0134], ["C", 0.3324, 0.4979, 0.0105], ["C", 0.4976, 0.8317, 0.0144], ["C", 0.4976, 0.3317, 0.0147], ["C", 0.6661, 0.6673, 0.0137], ["C", 0.8299, 0.9986, 0.0132], ["C", 0.6649, 0.1625, 0.0152], ["C", 0.829, 0.4979, 0.0141], ["C", 0.9992, 0.8341, 0.0141], ["C", 0.9973, 0.3328, 0.0142], ["Si", 0.1661, 0.6655, 0.055], ["Si", 0.3329, 0.9998, 0.0554], ["Si", 0.1667, 0.1666, 0.0553], ["Si", 0.333, 0.4996, 0.0545], ["Si", 0.4995, 0.833, 0.0557], ["Si", 0.4992, 0.333, 0.0562], ["Si", 0.6664, 0.667, 0.0555], ["Si", 0.8323, 0.9996, 0.0554], ["Si", 0.6666, 0.1653, 0.0563], ["Si", 0.8328, 0.4997, 0.0558], ["Si", 1.0, 0.8339, 0.0557], ["Si", 0.9996, 0.3333, 0.0556], ["C", 0.1667, 0.5, 0.0696], ["C", 0.3333, 0.8333, 0.0696], ["C", 0.1667, 1.0, 0.0696], ["C", 0.3333, 0.3333, 0.0696], ["C", 0.5, 0.6667, 0.0696], ["C", 0.5, 0.1667, 0.0696], ["C", 0.6667, 0.5, 0.0696], ["C", 0.8333, 0.8333, 0.0696], ["C", 0.6667, 1.0, 0.0696], ["C", 0.8333, 0.3333, 0.0696], ["C", 0.0, 0.6667, 0.0696], ["C", 0.0, 0.1667, 0.0696], ["Si", 0.1667, 0.5, 0.1115], ["Si", 0.3333, 0.8333, 0.1115], ["Si", 0.1667, 1.0, 0.1115], ["Si", 0.3333, 0.3333, 0.1115], ["Si", 0.5, 0.6667, 0.1115], ["Si", 0.5, 0.1667, 0.1115], ["Si", 0.6667, 0.5, 0.1115], ["Si", 0.8333, 0.8333, 0.1115], ["Si", 0.6667, 1.0, 0.1115], ["Si", 0.8333, 0.3333, 0.1115], ["Si", 0.0, 0.6667, 0.1115], ["Si", 0.0, 0.1667, 0.1115], ["C", 0.1667, 0.6667, 0.1255], ["C", 0.3333, 0.0, 0.1255], ["C", 0.1667, 0.1667, 0.1255], ["C", 0.3333, 0.5, 0.1255], ["C", 0.5, 0.8333, 0.1255], ["C", 0.5, 0.3333, 0.1255], ["C", 0.6667, 0.6667, 0.1255], ["C", 0.8333, 0.0, 0.1255], ["C", 0.6667, 0.1667, 0.1255], ["C", 0.8333, 0.5, 0.1255], ["C", 0.0, 0.8333, 0.1255], ["C", 0.0, 0.3333, 0.1255], ["Si", 0.1667, 0.6667, 0.1673], ["Si", 0.3333, 0.0, 0.1673], ["Si", 0.1667, 0.1667, 0.1673], ["Si", 0.3333, 0.5, 0.1673], ["Si", 0.5, 0.8333, 0.1673], ["Si", 0.5, 0.3333, 0.1673], ["Si", 0.6667, 0.6667, 0.1673], ["Si", 0.8333, 0.0, 0.1673], ["Si", 0.6667, 0.1667, 0.1673], ["Si", 0.8333, 0.5, 0.1673], ["Si", 0.0, 0.8333, 0.1673], ["Si", 0.0, 0.3333, 0.1673], ["C", 1.0, 0.5, 0.1811], ["C", 0.1667, 0.8333, 0.1811], ["C", 0.0, 0.0, 0.1811], ["C", 0.1667, 0.3333, 0.1811], ["C", 0.3333, 0.6667, 0.1811], ["C", 0.3333, 0.1667, 0.1811], ["C", 0.5, 0.5, 0.1811], ["C", 0.6667, 0.8333, 0.1811], ["C", 0.5, 1.0, 0.1811], ["C", 0.6667, 0.3333, 0.1811], ["C", 0.8333, 0.6667, 0.1811], ["C", 0.8333, 0.1667, 0.1811], ["Si", 1.0, 0.5, 0.223], ["Si", 0.1667, 0.8333, 0.223], ["Si", 0.0, 0.0, 0.223], ["Si", 0.1667, 0.3333, 0.223], ["Si", 0.3333, 0.6667, 0.223], ["Si", 0.3333, 0.1667, 0.223], ["Si", 0.5, 0.5, 0.223], ["Si", 0.6667, 0.8333, 0.223], ["Si", 0.5, 1.0, 0.223], ["Si", 0.6667, 0.3333, 0.223], ["Si", 0.8333, 0.6667, 0.223], ["Si", 0.8333, 0.1667, 0.223], ["C", 0.1667, 0.6667, 0.237], ["C", 0.3333, 0.0, 0.237], ["C", 0.1667, 0.1667, 0.237], ["C", 0.3333, 0.5, 0.237], ["C", 0.5, 0.8333, 0.237], ["C", 0.5, 0.3333, 0.237], ["C", 0.6667, 0.6667, 0.237], ["C", 0.8333, 0.0, 0.237], ["C", 0.6667, 0.1667, 0.237], ["C", 0.8333, 0.5, 0.237], ["C", 0.0, 0.8333, 0.237], ["C", 0.0, 0.3333, 0.237], ["H", 0.1667, 0.6667, 0.2607], ["H", 0.3333, 0.0, 0.2607], ["H", 0.1667, 0.1667, 0.2607], ["H", 0.3333, 0.5, 0.2607], ["H", 0.5, 0.8333, 0.2607], ["H", 0.5, 0.3333, 0.2607], ["H", 0.6667, 0.6667, 0.2607], ["H", 0.8333, 0.0, 0.2607], ["H", 0.6667, 0.1667, 0.2607], ["H", 0.8333, 0.5, 0.2607], ["H", 0.0, 0.8333, 0.2607], ["H", 0.0, 0.3333, 0.2607], ["O", 0.2486, 0.8712, 0.8547], ["Y", 0.105, 0.7255, 0.6804], ["Y", 0.0341, 0.0937, 0.8677], ["Y", 0.7193, 0.0805, 0.8841], ["Al", 0.1781, 0.0187, 0.657], ["O", 0.4969, 0.9909, 0.6418], ["O", 0.32, 0.7872, 0.6915], ["O", 0.8476, 0.2828, 0.9109], ["O", 0.6869, 0.4296, 0.9241], ["O", 0.2323, 0.8358, 0.7472], ["O", 0.1641, 0.3429, 0.6452], ["Al", 0.371, 0.9904, 0.7661], ["O", 0.1941, 0.4849, 0.9078], ["O", 0.779, 0.3795, 0.8578], ["Y", 0.3274, 0.6807, 0.7324], ["Al", 0.1729, 0.9189, 0.8235], ["Al", 0.6586, 0.7549, 0.834], ["O", 0.6298, 0.9742, 0.6879], ["O", 0.0035, 0.4323, 0.8207], ["Y", 0.0044, 0.4148, 0.8733], ["O", 0.1569, 0.9605, 0.6934], ["O", 0.6426, 0.8231, 0.963], ["O", 0.524, 0.4923, 0.6443], ["O", 0.349, 0.1788, 0.9628], ["O", 0.4725, 0.6, 0.8226], ["Al", 0.6346, 0.1306, 0.6625], ["O", 0.7205, 0.3198, 0.7453], ["O", 0.3475, 0.6935, 0.9617], ["O", 0.1163, 0.179, 0.9141], ["O", 0.0392, 0.5381, 0.7587], ["O", 0.2363, 0.8793, 0.9082], ["Y", 0.6286, 0.4416, 0.876], ["O", 0.648, 0.8312, 0.6436], ["Al", 0.5021, 0.1466, 0.8304], ["O", 0.9997, 0.7829, 0.8428], ["O", 0.5899, 0.8731, 0.8136], ["O", 0.6457, 0.2982, 0.9667], ["O", 0.751, 0.8854, 0.8636], ["Y", 0.1517, 0.6417, 0.9327], ["O", 0.8399, 0.0116, 0.915], ["Al", 0.9721, 0.1482, 0.9421], ["O", 0.7069, 0.6238, 0.8478], ["Y", 0.708, 0.1061, 0.7288], ["Al", 0.2559, 0.3586, 0.9039], ["Al", 0.8052, 0.8451, 0.8981], ["O", 0.8203, 0.5231, 0.801], ["O", 0.3967, 0.1365, 0.7408], ["O", 0.8353, 0.1813, 0.9635], ["Y", 0.8266, 0.9518, 0.6747], ["O", 0.5085, 0.6924, 0.7596], ["O", 0.84, 0.6762, 0.9646], ["Y", 0.7163, 0.5042, 0.671], ["Y", 0.1604, 0.9995, 0.9351], ["O", 0.3559, 0.6666, 0.6438], ["O", 0.9153, 0.1723, 0.706], ["Al", 0.7001, 0.5931, 0.9404], ["O", 0.0154, 0.0082, 0.6431], ["O", 0.2209, 0.3284, 0.8642], ["O", 0.1791, 0.4648, 0.7073], ["O", 0.4936, 0.8806, 0.9069], ["Al", 0.0784, 0.7887, 0.8782], ["Y", 0.1043, 0.2722, 0.7374], ["Al", 0.5609, 0.2801, 0.7246], ["Al", 0.4547, 0.7091, 0.7957], ["O", 0.1255, 0.3046, 0.9627], ["O", 0.4779, 0.2945, 0.8373], ["O", 0.8224, 0.0802, 0.7716], ["O", 0.5777, 0.4455, 0.7129], ["O", 0.179, 0.3694, 0.7822], ["O", 0.0171, 0.5293, 0.6438], ["Y", 0.9983, 0.3607, 0.6738], ["Al", 0.509, 0.8505, 0.9455], ["O", 0.8527, 0.677, 0.6429], ["O", 0.3274, 0.1677, 0.6426], ["O", 0.0963, 0.0657, 0.7486], ["O", 0.6708, 0.3107, 0.6427], ["O", 0.9955, 0.0107, 0.9638], ["O", 0.8906, 0.6597, 0.7441], ["Al", 0.2262, 0.0875, 0.7222], ["O", 0.9119, 0.5003, 0.6987], ["O", 0.9084, 0.1861, 0.8573], ["O", 0.1704, 0.8606, 0.641], ["O", 0.517, 0.0771, 0.8655], ["Al", 0.1209, 0.4965, 0.7908], ["O", 0.6118, 0.2059, 0.6954], ["Y", 0.3551, 0.4508, 0.6783], ["O", 0.1549, 0.8276, 0.9637], ["Al", 0.8045, 0.3328, 0.9444], ["O", 0.3586, 0.0255, 0.8045], ["O", 0.7883, 0.7885, 0.8031], ["O", 0.0263, 0.6176, 0.8927], ["Al", 0.0584, 0.7256, 0.7632], ["O", 0.9662, 0.4815, 0.9626], ["Al", 0.8147, 0.3786, 0.82], ["Y", 0.6675, 0.6621, 0.7343], ["O", 0.2599, 0.2546, 0.7073], ["O", 0.6867, 0.6715, 0.9088], ["O", 0.505, 0.9926, 0.964], ["Al", 0.6645, 0.0352, 0.793], ["O", 0.5355, 0.4906, 0.9632], ["O", 0.815, 0.1657, 0.6453], ["O", 0.1363, 0.0759, 0.825], ["O", 0.4157, 0.3448, 0.9106], ["Al", 0.4779, 0.801, 0.6708], ["Al", 0.503, 0.3258, 0.9435], ["Al", 0.8458, 0.673, 0.8209], ["O", 0.5352, 0.9896, 0.763], ["Al", 0.8743, 0.4884, 0.7378], ["O", 0.0682, 0.8409, 0.7906], ["Al", 0.381, 0.9226, 0.8837], ["Y", 0.9702, 0.9928, 0.7887], ["O", 0.6702, 0.1886, 0.8111], ["Y", 0.3217, 0.3553, 0.8228], ["O", 0.4829, 0.6686, 0.6984], ["O", 0.7908, 0.768, 0.6978], ["O", 0.2772, 0.6676, 0.7894], ["O", 0.9942, 0.8858, 0.896]]}, "definitions": "The barrier for holes is the channel's valence edge less the insulator's, and that for electrons is the insulator's conduction edge less the channel's. By our own rule, the glass's valence edge passes over one filled level for every 20 anions, which in oxides usually puts it 0.2 to 0.7 eV under the highest, and with nitrogen can put it further. Its conduction edge passes over up to as many empty levels that are spread over fewer than ten atoms.", "run_times": ["r²SCAN and HSE06 on the channel's crystal (8 atoms): 8 s on 16 vCPUs (Intel Xeon).", "melt, quench and vibrations of the glass with PET-MAD, 6 runs (110 atoms): 780 to 2,327 s each on 4 vCPUs (AMD EPYC, Intel Xeon).", "r²SCAN relaxation of the glass in the DFT code, 6 runs (110 atoms): 88 to 298 s each on 16 vCPUs (AMD EPYC, Intel Xeon).", "levels of the glass in the DFT code, once with HSE06 and twice with dielectric-dependent PBE0, 6 runs (110 atoms): 151 to 569 s each on 16 vCPUs (AMD EPYC).", "melt and quench of the insulator on the channel with PET-MAD, 10 runs (285 atoms): 1,357 to 2,063 s each on 16 vCPUs (AMD EPYC, Intel Xeon).", "r²SCAN relaxation of the stack in the DFT code, 10 runs (381 atoms): 159 to 447 s each on 16 vCPUs (AMD EPYC, Intel Xeon)."]}